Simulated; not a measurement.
{"formula": "Pt2PdGe", "space_group": "Fmmm", "property": "orbital make-up of the electronic states", "method": {"name": "r²SCAN, with Löwdin's projections of the states", "program": "our DFT code", "known_error": "In our tests on 61 crystals, our DFT code and VASP agreed within 0.05 eV on a centre and 1 point on a share nine times in ten, but another choice of orbitals often changes a share by 10 to 60% of itself, and typically moves a centre by 0.1 eV, or by 0.3 for an early metal's d and 0.7 for a metal's p."}, "notes": ["Our DFT code projects the states on free atoms' orbitals, made orthogonal by Löwdin's method, and our own script averages over energy, so counts and shares are approximate.", "A shell's centre is the mean energy of the middle 80% of its filled states, over all its element's atoms, and its marks are the means around their 10% and 90% points. Its count includes its share of the bonds, so a formally empty shell has one too.", "Energies are from the Fermi level, and states are counted down to −12 eV, or −17 for Ge 4s and Ge 4p. A shell may have gaps between its marks, so its centre is a mean and needn't be a level. Weight in a distant band can pull a mark far out, and the centre too.", "Densities of states are of both spins, and are converged to about 5%, except beside narrow peaks and in dips. Those at the Fermi level are averaged over about 0.1 eV, so beside a steep edge they take in its tail.", "The rest of the states lies in shells that aren't named, such as most elements' outer s, or in no orbital, as between the atoms. Most metals' empty p shells aren't projected on, so their neighbours' counts and shares take in part of that weight.", "These states are calculated without spin–orbit coupling, which would split Pt 5d."], "structure": {"cell": {"a": 7.703, "b": 7.802, "c": 8.038}, "sites": [["Pt", "8f", 0.25, 0.25, 0.25], ["Pt", "8h", 0, 0.1935, 0], ["Pd", "8g", 0.311, 0, 0], ["Ge", "8i", 0, 0, 0.2463]], "relaxed_in": "r²SCAN", "starting_structure": "a calculated one from the Alexandria database"}, "values": {"filled_shells": {"Pt 5d": {"electrons_per_atom": 9.0, "centre_eV": -3.44, "lower_mark_eV": -5.9, "upper_mark_eV": -1.1}, "Pd 4d": {"electrons_per_atom": 9.3, "centre_eV": -3.33, "lower_mark_eV": -5.7, "upper_mark_eV": -1.1}, "Ge 4s": {"electrons_per_atom": 1.5, "centre_eV": -9.45, "lower_mark_eV": -11.4, "upper_mark_eV": -1.8}, "Ge 4p": {"electrons_per_atom": 2.6, "centre_eV": -5.3, "lower_mark_eV": -7.3, "upper_mark_eV": -2.2}}, "states_at_the_fermi_level_per_eV_per_atom": 0.14, "mean_states_per_eV_per_atom_in_ranges_from_the_fermi_level": {"−1.5 to 0 eV": 0.77, "−0.3 to 0 eV": 0.3, "0 to 0.3 eV": 0.18, "0 to 1.5 eV": 0.38}, "shares_at_the_fermi_level_percent": {"Pt 5d": 63, "Pd 4d": 18, "Ge 4p": 11, "Ge 4s": 2, "the rest": 6}, "states_at_the_fermi_level_per_eV_per_atom_of_its_element": {"Pt 5d": 0.18, "Pd 4d": 0.1, "Ge 4s": 0.014, "Ge 4p": 0.06}}, "ground_state": {"method": "r²SCAN", "program": "our DFT code", "energy_above_hull_meV_per_atom": 9, "magnetic_order": "none"}, "notes_on_the_results": {"notes": ["Within 1.5 eV of the Fermi level the density of states, per eV and atom and averaged over about 0.1 eV, is highest (1.23) at the lower end of that range. Within 1.5 eV of the Fermi level it is lowest (0.14) at +0.05 eV."]}, "run_times": {"this_property": ["Our DFT code, r²SCAN single point with density of states (8 atoms, 9×9×9 k-mesh, 16×16×16 k-mesh for the density of states): 27 s on 16 vCPUs (AMD EPYC)."]}}